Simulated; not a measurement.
{"formula": "Ca4MnO5", "space_group": "I4/m", "property": "phonon spectrum", "method": {"name": "harmonic phonons by finite displacements in r²SCAN+U", "program": "The DFT code for the forces and phonopy 4.13 for the interpolation, with our own scripts for the force constants and sums", "known_error": "In our tests of r²SCAN on magnetic insulators, mostly with a U, the highest optical frequency at Γ, without any longitudinal shift, was typically 1% from the measured one and at worst 35% (17 crystals), and the entropy, which lacks the spins' part, up to 22% too low (4)."}, "notes": ["The force constants are from frozen waves at 6 distinct wavevectors, on a superlattice that is at least 9 Å across.", "In its magnetic state the force constants repeat in a cell 2 times the primitive one, in which modes are counted.", "The LO–TO splitting is from Born charges and ε∞ found by perturbation theory with PBEsol+U, on the crystal as relaxed in PBEsol+U, with a U of 3.9 eV on Mn, so the longitudinal modes and the highest frequency are less sure than the rest.", "The modes are counted in a larger cell than the crystal's primitive one, and each wave holds several of the crystal's own. So Γ, the zone's boundary and a wave that doubles the cell are here the larger cell's, and no frequency counts as the crystal's value at one of those.", "On a superlattice under 10 Å across the displacements may be off by 5% or more, since it has few of the long waves on which they rest.", "The sums over the modes are given whether or not the crystal survives to each temperature, and leave out anharmonicity, thermal expansion and the spins' part.", "An instability between the calculated wavevectors could be missed, as could a weak one to a uniform strain.", "The Debye temperature is that of a Debye spectrum with the same mean frequency, and can lie far from the usual one, which rests on the sound waves.", "Wavevectors q are in the reciprocal axes of the conventional cell.", "The remaining notes are on the crystal's structure and ground state.", "In our tests on oxides of divalent Mn or Ni, the gap in r²SCAN with a U was mostly too narrow, by up to 1.8 eV.", "r²SCAN+U can choose the wrong magnetic order, or give one to a crystal that really has none."], "values": {"has_imaginary_modes": false, "highest_frequency_cm-1": 558, "dispersion_in_the_larger_cell_cm-1": {"(ζ, 0, 0)": {"ζ = 0": [0, 0, 0, 52, 54, 141, 141, 160, 168, 169, 171, 178, 178, 181, 192, 192, 200, 220, 226, 242, 245, 246, 247, 247, 248, 248, 248, 251, 276, 276, 287, 287, 298, 300, 305, 306, 310, 339, 339, 339, 343, 343, 353, 356, 356, 358, 358, 363, 363, 369, 400, 401, 425, 429, 433, 462, 479, 479, 481, 558], "ζ = 1/4*": [45, 50, 52, 60, 85, 127, 142, 146, 159, 164, 165, 173, 175, 202, 204, 207, 211, 213, 216, 222, 228, 239, 242, 244, 245, 254, 261, 269, 274, 278, 286, 290, 295, 302, 305, 306, 314, 334, 338, 341, 342, 343, 345, 350, 356, 359, 365, 368, 370, 374, 387, 396, 408, 433, 435, 457, 457, 487, 517, 556], "ζ = 1/2": [51, 51, 94, 94, 104, 104, 141, 141, 159, 159, 174, 174, 185, 185, 191, 191, 222, 222, 225, 225, 231, 231, 234, 234, 251, 251, 257, 257, 286, 286, 294, 294, 299, 299, 300, 300, 328, 328, 333, 333, 346, 346, 346, 346, 352, 352, 371, 371, 385, 385, 386, 386, 401, 401, 445, 445, 480, 480, 545, 545]}, "(ζ, ζ, 0)": {"ζ = 0": [0, 0, 0, 52, 54, 141, 141, 160, 168, 169, 171, 178, 178, 181, 192, 192, 200, 220, 226, 242, 245, 246, 247, 247, 248, 248, 248, 251, 276, 276, 287, 287, 298, 300, 305, 306, 310, 339, 339, 339, 343, 343, 353, 356, 356, 358, 358, 363, 363, 369, 400, 401, 425, 429, 433, 462, 479, 479, 481, 558], "ζ = 1/4*": [50, 52, 69, 77, 118, 125, 139, 145, 152, 158, 164, 168, 180, 199, 201, 205, 206, 213, 217, 224, 227, 237, 242, 243, 248, 259, 267, 268, 270, 272, 285, 288, 302, 302, 303, 307, 320, 334, 336, 337, 338, 342, 344, 352, 353, 363, 366, 369, 373, 375, 384, 392, 407, 421, 429, 445, 477, 499, 526, 552], "ζ = 1/2": [52, 52, 116, 116, 129, 129, 139, 139, 148, 148, 155, 155, 193, 193, 202, 202, 215, 215, 216, 216, 222, 222, 235, 235, 256, 256, 275, 275, 281, 281, 282, 282, 294, 294, 303, 303, 328, 328, 332, 332, 337, 337, 342, 342, 362, 362, 371, 371, 374, 374, 399, 399, 404, 404, 418, 418, 523, 523, 529, 529]}, "(0, 0, ζ)": {"ζ = 0": [0, 0, 0, 52, 128, 141, 141, 160, 160, 168, 169, 178, 178, 181, 192, 192, 200, 220, 226, 242, 246, 247, 247, 248, 248, 248, 251, 251, 276, 286, 287, 287, 298, 298, 300, 305, 306, 310, 339, 339, 339, 343, 356, 356, 358, 358, 363, 363, 369, 369, 400, 401, 429, 429, 433, 462, 479, 479, 481, 549], "ζ = 1/4*": [77, 77, 98, 120, 138, 140, 140, 154, 154, 173, 174, 178, 178, 189, 194, 194, 198, 206, 219, 222, 222, 240, 249, 250, 256, 266, 266, 276, 276, 293, 297, 297, 310, 317, 317, 317, 327, 333, 342, 342, 343, 347, 351, 351, 357, 358, 364, 364, 371, 371, 411, 428, 445, 446, 446, 458, 483, 483, 484, 536], "ζ = 1/2": [130, 130, 131, 131, 131, 131, 155, 155, 155, 155, 169, 169, 196, 196, 207, 207, 207, 207, 210, 210, 218, 218, 252, 252, 258, 258, 275, 275, 275, 275, 327, 327, 327, 327, 329, 329, 343, 343, 346, 346, 346, 346, 354, 354, 354, 354, 367, 367, 367, 367, 438, 438, 474, 474, 476, 476, 476, 476, 493, 493]}}, "density_of_states": {"bin_width_cm-1": 40, "percent_of_modes": [0, 2, 4, 10, 10, 13, 10, 12, 17, 9, 5, 4, 4, 2]}, "mean_frequency_cm-1": 287, "mean_frequency_by_element_cm-1": {"Ca": 247, "Mn": 151, "O": 347}, "debye_temperature_of_the_mean_frequency_K": 551, "widest_gap_cm-1": 0, "zero_point_energy_meV_per_atom": 53.4, "vibrational_free_energy_meV_per_atom": {"50 K": 53, "100 K": 52, "200 K": 43, "298 K": 25, "600 K": -68, "1000 K": -250}, "vibrational_entropy_J_per_K_mol_atoms": {"50 K": 0.8, "100 K": 4.3, "200 K": 13.4, "298 K": 21.2, "600 K": 37.0, "1000 K": 49.4}, "isochoric_heat_capacity_J_per_K_mol_atoms": {"50 K": 2.2, "100 K": 8.7, "200 K": 17.5, "298 K": 21.0, "600 K": 23.9, "1000 K": 24.5}, "isochoric_specific_heat_at_298_K_J_per_g_K": 0.711, "mean_on_site_force_constant_N_per_m": {"Ca": 160, "Mn": 91, "O": 123}, "rms_displacement_along_one_axis_at_298_K_Å": {"Ca": 0.07, "Mn": 0.099, "O": 0.084}, "rms_displacement_along_one_axis_at_0_K_Å": {"Ca": 0.044, "Mn": 0.049, "O": 0.059}, "rms_displacement_by_axis_at_298_K_Å": {"Ca": {"c": 0.07, "perpendicular to c": 0.07}, "Mn": {"c": 0.124, "perpendicular to c": 0.084}, "O": {"c": 0.094, "perpendicular to c": 0.079}}}, "structure": {"cell": {"a": 7.456, "c": 4.746}, "sites": [["Ca", "8h", 0.2027, 0.3994, 0], ["Mn", "2a", 0, 0, 0], ["O", "2b", 0, 0, 0.5], ["O", "8h", 0.0959, 0.7076, 0]], "relaxed_in": "r²SCAN+U (U = 1.7 eV on Mn)", "starting_structure": "a calculated one from the Alexandria database"}, "ground_state": {"method": "r²SCAN+U", "program": "dft", "energy_above_hull_meV_per_atom": 16, "magnetic_order": "antiferromagnetic"}, "notes_on_the_results": {"notes": ["At Γ the optical modes are at 52, 54, 141 (×2), 160 (×2), 168, 169, 178 (×2), 181, 192 (×2), 200, 220, 226, 242, 245, 246, 247 (×2), 248, 248 (×2), 251 (×2), 276, 287 (×2), 298 (×2), 300, 305, 306, 310, 339, 339 (×2), 343, 343, 356, 356, 358 (×2), 363 (×2), 369 (×2), 400, 401, 429 (×2), 433, 462, 479 (×2) and 481 cm⁻¹. That is without the field of a longitudinal wave, with which the highest is 558 cm⁻¹.", "On the zone's boundary, where a wave doubles the cell, the lowest mode at each point is 51 cm⁻¹ at q = (1/2, 0, 0), 52 cm⁻¹ at q = (1/2, 1/2, 0), 122 cm⁻¹ at q = (1/2, 0, 1/2), 126 cm⁻¹ at q = (1/2, 1/2, 1/2) and 130 cm⁻¹ at q = (0, 0, 1/2). The softest has 77% of its kinetic energy on Mn and 22% on O, and moves the atoms mostly along c.", "The spectrum has no gap wider than 6 cm⁻¹.", "The forces are those of its calculated antiferromagnetic order at 0 K.", "The dispersion's lines are in the reciprocal axes of the conventional cell, and run from Γ up to the wave that doubles the cell in which modes are counted, so each point also has the modes that are folded onto it. A point with * is interpolated, which is least sure for the lowest branches, and can make a real mode imaginary. At ζ = 0 the longitudinal modes have their shift for that direction. On a superlattice under 10 Å across, a low mode with * can be off by half or more, as one was in our test of HfVGe."]}, "run_times": {"this_property": ["r²SCAN+U single point, 72 runs (spin-polarised): from 20 s (40 atoms, 32 k-points) to 87 s (80 atoms, 16 k-points) on 16 vCPUs, summing to 57 min.", "PBEsol+U single point, 2 runs (40 atoms, spin-polarised): 29 s (3×3×3 k-mesh) and 52 s (72 k-points) on 4 vCPUs (Intel Xeon 6975P-C).", "PBEsol+U relaxation (40 atoms, 3×3×3 k-mesh, spin-polarised, 5 steps): 26 s on 4 vCPUs (Intel Xeon 6975P-C).", "PBEsol+U single point with band energies, 3 runs (40 atoms, 72 k-points, spin-polarised): from 75 s (bands at 16 k-points) to 2.5 min (bands at 28 k-points) on 4 vCPUs, summing to 5.5 min.", "PBEsol+U DFPT permittivity and Born charges with their ground state (40 atoms, 3×3×3 k-mesh, further k-points of its own for the field's response, spin-polarised): 50 s on 16 vCPUs (AMD EPYC).", "phonopy, phonon spectrum and thermal properties from given force constants (20 atoms): 5 s on 4 vCPUs (AMD EPYC).", "phonopy, phonon density of states from given force constants (20 atoms): 3 s on 4 vCPUs (AMD EPYC).", "phonopy, phonon dispersion from given force constants (20 atoms): 2 s on 4 vCPUs (AMD EPYC).", "Together these used 16 vCPU-hours."]}}